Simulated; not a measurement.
{"formula": "SrVF6", "space_group": "P-1", "property": "electric field gradients and quadrupole couplings", "method": {"name": "r²SCAN+U (U = 1 eV on V)", "program": "dft", "known_error": "In our tests on 74 crystals, none a known magnet or with a U, 83 quadrupole couplings lay typically 10% from the measured ones, but small ones can be far off, and in four salts with nearly degenerate d orbitals Fe's Mössbauer splittings were mostly 1.6 to 3 times too large."}, "notes": ["The gradients are for atoms at rest. Vzz is the tensor's principal value of largest size. A coupling is the size of eQVzz/h, for the isotope's tabulated quadrupole moment Q (Stone, IAEA, INDC(NDS)-0833, 2021). A site's number counts its element's sites in the structure's order.", "The gradients are those of the magnetic state, whose order, uneven filling of the orbitals or slight distortion can give a site a gradient or an asymmetry that the structure's symmetry forbids. Where it makes a site's atoms differ, the largest is given. An NQR line leaves out the hyperfine field of that order, which would split it.", "The remaining notes are on the crystal's structure and ground state.", "In our tests on five chlorides and bromides, the gap in r²SCAN with a U was up to 1.5 eV too narrow. We have tested no fluoride, whose gap may be several eV too narrow.", "r²SCAN+U can choose the wrong magnetic order, or give one to a crystal that really has none.", "A U can give moments to a compound with one d electron that really has none, as it does the metal SrVO₃, and VO₂, whose ions really pair.", "With a U, an order of the d orbitals can distort a crystal far more than it really does."], "caution": "The crystal's structure or ground state is in some doubt; see the notes after the results.", "values": {"sites": {"Sr": {"Vzz_1e21_V_per_m2": 3.38, "asymmetry": 0.69, "isotope": "87Sr", "quadrupole_coupling_size_MHz": 24.9, "highest_NQR_line_MHz": 3.99}, "V": {"Vzz_1e21_V_per_m2": 10.1, "asymmetry": 0.5, "Vzz_axis": "at 23° to its shortest bond (to F)", "isotope": "51V", "quadrupole_coupling_size_MHz": 12.7, "highest_NQR_line_MHz": 2.66}, "F1": {"Vzz_1e21_V_per_m2": 5.95, "asymmetry": 0.43}, "F2": {"Vzz_1e21_V_per_m2": 7.27, "asymmetry": 0.43}, "F3": {"Vzz_1e21_V_per_m2": 7.4, "asymmetry": 0.69}}}, "structure": {"cell": {"a": 4.626, "b": 4.646, "c": 4.819, "alpha": 98.12, "beta": 98.09, "gamma": 98.47}, "sites": [["Sr", "1a", 0, 0, 0], ["V", "1h", 0.5, 0.5, 0.5], ["F", "2i", 0.1886, 0.2582, 0.5767], ["F", "2i", 0.2504, 0.5717, 0.1878], ["F", "2i", 0.4251, 0.8165, 0.747]], "relaxed_in": "r²SCAN+U (U = 1 eV on V)", "starting_structure": "a calculated one, made by putting other elements into a structure from the Materials Project or the Crystallography Open Database and relaxing it with the learned potential PET-OMat"}, "ground_state": {"method": "r²SCAN+U", "program": "dft", "energy_above_hull_meV_per_atom": 0, "magnetic_order": "ferromagnetic", "kind_of_order_is_decided_in_this_method": false}, "notes_on_the_results": {"notes": ["By Löwdin's projections, V's d orbitals hold 2.92 electrons, and dxy + dx²−y² − (dxz + dyz)/2 − dz² is +0.69, with z along the axis of Vzz. These counts move charge from anions to cations, so they compare only between sites with like neighbours, and to about 0.03 electron. A positive imbalance makes Vzz more positive, but uneven p orbitals, which aren't counted, often outweigh it.", "The remaining notes are on the crystal's structure and ground state.", "The crystal's relaxation moved far from the starting structure.", "The crystal's relaxation began in space group R-3 with 8 atoms in the primitive cell, and didn't keep that symmetry.", "The magnetic order is undecided, since the lowest states are too close to rank with confidence.", "The gap depends on the order: in r²SCAN+U and on the same k-points, another state, with opposed spins and no net moment, has a gap that is 0.11 eV wider.", "The electrons with a U may settle in several states, and this is the lowest that a search found in this cell."]}, "run_times": {"this_property": ["r²SCAN+U single point with electric field gradients (8 atoms, 420 k-points, spin-polarised): 21 s on 16 vCPUs (AMD EPYC).", "r²SCAN+U single point (8 atoms, 420 k-points, spin-polarised): 23 s on 16 vCPUs (AMD EPYC).", "Together these used 12 vCPU-minutes."]}}